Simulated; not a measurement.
{"formula": "CoSb2O6", "space_group": "P4_2/mnm", "property": "lattice thermal conductivity", "of": {"temperature_K": 300}, "method": {"name": "the phonons' Boltzmann equation with three-phonon, four-phonon and isotope scattering but none by spins, and wave-like tunnelling between branches, on forces from r²SCAN+U", "program": "The DFT code, phono3py 4.13 and FourPhonon 1.3, with our own scripts for the force constants", "known_error": "In our test of r²SCAN near 300 K on 44 crystals that are bonded in three dimensions, it lay typically 13% above single crystals' measured values and 50% above polycrystals', and one in ten was off by a factor of 2. None of those was a metal or a magnet, or held hydrogen."}, "notes": ["The crystal is taken as perfectly ordered, and any mixing of its elements on one kind of site, as in a solid solution, would usually lower the conductivity, and greatly if their masses differ widely.", "The conductivity is a mean over directions, for the perfect lattice as it is at 0 K, whether or not that survives to this temperature.", "The force constants were fitted to the forces in 34 randomly displaced supercells, with Born charges found by perturbation theory with PBEsol+U, on the crystal as relaxed in that, with a U of 3.32 eV on Co.", "The strongest bonds set the cubic forces' share, which says little of a loosely held atom.", "The carriers' medians are weighted by the heat that each mode carries, and that of the free path needn't be the product of the other two. These medians follow whichever modes still carry the heat, so more scattering can raise them.", "Branches are counted from the lowest at each wavevector.", "The phonons' mesh has 405 wavevectors, and a listed mode's share of the heat is that of all its equivalent wavevectors together. The modes nearest Γ also stand for the longer waves that the mesh misses, so their shares, and those of the lowest frequencies, depend on the mesh.", "Tunnelling between branches is in the conductivity, and is left out of the shares of the heat and of the medians.", "The grains' walls are taken to scatter every phonon. The values by axis within one grain have the bulk crystal's tunnelling.", "An element's sites are numbered in the order in which the structure lists them.", "The heat capacity and the diffusivity too are the vibrations' alone.", "Wavevectors q are in the reciprocal axes of the conventional cell.", "The values leave out spin–orbit coupling.", "The remaining notes are on the crystal's structure and ground state.", "In our tests on oxides, the gap in r²SCAN with a U missed measured ones by 0.5 eV on average, and was about as often too wide as too narrow.", "r²SCAN+U can choose the wrong magnetic order, or give one to a crystal that really has none."], "structure": {"cell": {"a": 4.671, "c": 9.327}, "sites": [["Co", "2a", 0, 0, 0], ["Sb", "4e", 0, 0, 0.3322], ["O", "4f", 0.3105, 0.3105, 0], ["O", "8j", 0.3011, 0.3011, 0.3266]], "relaxed_in": "r²SCAN+U (U = 2.3 eV on Co)", "starting_structure": "a measured one from the Crystallography Open Database"}, "values": {"conductivity_W_per_m_K": 27, "conductivity_by_axis_W_per_m_K": {"a": 26, "b": 26, "c": 31}, "isotopically_pure_conductivity_W_per_m_K": 28, "conductivity_in_100_nm_grains_W_per_m_K": 14, "conductivity_by_axis_within_one_100_nm_grain_W_per_m_K": {"a": 14, "b": 14, "c": 15}, "frequency_below_which_heat_is_carried_in_100_nm_grains_cm-1": {"50%": 118, "90%": 248}, "percent_of_heat_by_the_lowest_three_branches_in_100_nm_grains": 52, "lattice_thermal_diffusivity_mm2_per_s": 10, "isochoric_heat_capacity_MJ_per_m3_K": 2.68, "heat_carriers": {"median_free_path_nm": 87, "median_speed_km_per_s": 3.7, "median_lifetime_ps": 21, "percent_of_heat_capacity_that_carries_half_the_heat": 1.5}, "frequency_below_which_heat_is_carried_cm-1": {"50%": 93, "90%": 201}, "percent_of_heat_by_frequency_cm-1": {"0 to 50": 19, "50 to 100": 37, "100 to 150": 26, "150 to 200": 8, "200 to 250": 5, "250 to 300": 3, "over 300": 2}, "percent_of_heat_by_branch": {"1": 28, "2": 20, "3": 20, "4": 6, "5": 7, "6": 2, "7 to 54": 18}, "modes_that_carry_the_most_heat": [{"branch": 3, "at": "q = (1/9, 0, 1/5)", "equivalent_wavevectors": 8, "frequency_cm-1": 76, "speed_km_per_s": 7.1, "lifetime_ps": 36, "percent_of_heat": 4.2}, {"branch": 3, "at": "q = (1/9, 0, 0)", "equivalent_wavevectors": 4, "frequency_cm-1": 49, "speed_km_per_s": 6.2, "lifetime_ps": 62, "percent_of_heat": 3.4}, {"branch": 1, "at": "q = (1/9, 0, 0)", "equivalent_wavevectors": 4, "frequency_cm-1": 30, "speed_km_per_s": 3.8, "lifetime_ps": 160, "percent_of_heat": 3.3}, {"branch": 3, "at": "q = (0, 0, 1/5)", "equivalent_wavevectors": 2, "frequency_cm-1": 57, "speed_km_per_s": 7.9, "lifetime_ps": 83, "percent_of_heat": 3.2}, {"branch": 1, "at": "q = (1/9, 0, 1/5)", "equivalent_wavevectors": 8, "frequency_cm-1": 40, "speed_km_per_s": 3.7, "lifetime_ps": 85, "percent_of_heat": 2.7}, {"branch": 5, "at": "q = (1/9, 0, 2/5)", "equivalent_wavevectors": 8, "frequency_cm-1": 122, "speed_km_per_s": 7.0, "lifetime_ps": 24, "percent_of_heat": 2.1}, {"branch": 2, "at": "q = (1/9, 0, 1/5)", "equivalent_wavevectors": 8, "frequency_cm-1": 50, "speed_km_per_s": 4.8, "lifetime_ps": 37, "percent_of_heat": 1.9}, {"branch": 1, "at": "q = (1/9, 1/9, 1/5)", "equivalent_wavevectors": 8, "frequency_cm-1": 40, "speed_km_per_s": 3.2, "lifetime_ps": 80, "percent_of_heat": 1.8}], "heat_capacity_weighted_anharmonic_linewidth_percent_of_frequency": 0.84, "cubic_forces_at_classical_thermal_displacements_percent_of_harmonic": 13, "four_phonon_percent_of_heat_carrying_phonons_scattering": 4, "tunnelling_percent_of_conductivity": 1}, "ground_state": {"method": "r²SCAN+U", "program": "dft", "energy_above_hull_meV_per_atom": 0, "magnetic_order": "antiferromagnetic"}, "notes_on_the_results": {"notes": ["The forces are those of the antiferromagnetic state that was calculated, at 0 K. Its spins or orbitals then have less symmetry than the crystal, so the fit averages the force constants over their domains, and misses the harmonic forces by 0.7%. Heat that the spins carry is left out, and so is their scattering of phonons. That scattering would lower the lattice's part, above all where the spins are disordered. In our test at 300 K, MnF₂, MnO and MnTe, and NiO and Fe₂O₃ with a U, came out at 0.7 to 1.4 times their measured conductivities, but Cr₂O₃ at 3.4 times.", "The conductivity would be 4% higher without four-phonon scattering, and 1% higher in the relaxation-time approximation.", "Our own correction for the longest sound waves, which phono3py's mesh samples poorly, gives 12% of the conductivity.", "By the fitted force constants, the lowest optical mode at Γ is 108 cm⁻¹, moving the atoms mostly perpendicular to c, with 87% of its kinetic energy on Sb and 13% on O (11% on O2); and the lowest mode of the waves that double the cell, at Z, is 66 cm⁻¹, moving the atoms mostly perpendicular to c, with 64% of its kinetic energy on Sb, 21% on O (16% on O2) and 14% on Co.", "A separate calculation of its harmonic spectrum, by frozen waves, found no imaginary mode at its own wavevectors."]}, "run_times": {"this_property": ["Drawing of randomly displaced supercells: 3 s on 4 vCPUs (AMD EPYC).", "r²SCAN+U single point, 38 runs (spin-polarised): from 63 s (144 atoms, 4 k-points) to 6.9 min (180 atoms, 9 k-points) on 16 vCPUs, summing to 96 min.", "PBEsol+U single point, 2 runs (36 atoms, 24 k-points, spin-polarised): 34 to 46 s each on 4 vCPUs (AMD EPYC).", "PBEsol+U single point, 2 runs (36 atoms, spin-polarised): 28 s (90 k-points) and 31 s (96 k-points) on 16 vCPUs (AMD EPYC).", "PBEsol+U search for the lowest filling of the orbitals (36 atoms, 12 k-points, spin-polarised, light settings): 79 s on 4 vCPUs (AMD EPYC).", "PBEsol+U relaxation (36 atoms, 54 k-points, spin-polarised, 6 steps): 32 s on 16 vCPUs (AMD EPYC).", "PBEsol+U single point with band energies, 2 runs (36 atoms, 90 k-points, spin-polarised): 28 s (bands at 4 k-points) and 58 s (bands at 61 k-points) on 16 vCPUs (AMD EPYC).", "PBEsol+U DFPT permittivity and Born charges with their ground state (36 atoms, 90 k-points, 360-point k-mesh for the field's response in a reduced basis, spin-polarised): 17 min on 32 vCPUs (AMD EPYC).", "phono3py and FourPhonon, phonon Boltzmann transport with three-phonon scattering and randomly sampled four-phonon processes, after a fit of force constants to given forces (18 atoms, 405 three-phonon q-points): 2.5 min on 16 vCPUs (AMD EPYC).", "Together these used 37 vCPU-hours."]}}